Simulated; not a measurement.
{"formula": "Mg2Rh2IrZn5", "space_group": "P4/mbm", "property": "plasma frequency and Fermi velocity", "method": {"name": "r²SCAN", "program": "The DFT code and BoltzTraP2 26.3.1", "known_error": "In our tests on 28 metals, its plasma frequencies missed the measured ones by 13% in the median and were mostly too high, most of all in the magnets Fe and FeSn, at 1.7 and 2.6 times the measured."}, "notes": ["BoltzTraP2 interpolated the bands from 1188 irreducible k-points. The sums over the Fermi surface are at 300 K, without spin–orbit coupling. The plasma frequency is Drude's, unscreened. All electrons are taken to have one mean free path λ, which isn't calculated. Correlations that make electrons heavier are left out."], "values": {"plasma_frequency_eV": 4.08, "rms_fermi_velocity_1e5_m_per_s": 4.49, "resistivity_times_mean_free_path_1e-16_ohm_m2": 15.7, "lowest_plasma_frequency_eV": 2.87, "highest_plasma_frequency_eV": 5.79, "resistivity_times_mean_free_path_along_best_axis_1e-16_ohm_m2": 9.37, "resistivity_times_mean_free_path_along_worst_axis_1e-16_ohm_m2": 23.8}, "structure": {"cell": {"a": 8.802, "c": 3.902}, "sites": [["Mg", "4g", 0.1712, 0.6712, 0], ["Rh", "4g", 0.3742, 0.8742, 0], ["Ir", "2a", 0, 0, 0], ["Zn", "2c", 0, 0.5, 0.5], ["Zn", "8j", 0.071, 0.1949, 0.5]], "relaxed_in": "r²SCAN", "starting_structure": "a calculated one from the Alexandria database"}, "ground_state": {"method": "r²SCAN", "program": "dft", "energy_above_hull_meV_per_atom": 84, "magnetic_order": "none"}, "notes_on_the_results": {"notes": ["The plasma frequency is 2.87 eV in the ab plane and 5.79 along c, with a root mean square of 4.08. On their own k-mesh, these sums have 0.48 states per eV and atom at the Fermi level.", "The resistivity times λ is 23.8 × 10⁻¹⁶ Ω m² in the ab plane and 9.37 along c, with a harmonic mean of 15.7."]}, "run_times": {"this_property": ["r²SCAN single point with band energies, 10 runs (20 atoms, 160 k-points): from 21 s (bands at 40 k-points) to 1.9 min (bands at 320 k-points) on 16 vCPUs (Intel Xeon), summing to 10 min.", "BoltzTraP2, band interpolation and Boltzmann transport, 5 runs (20 atoms, 8 bands): from 3 s (40 irreducible k-points) to 12 s (1,188 irreducible k-points) on 4 vCPUs (AMD EPYC), summing to 27 s.", "Together these used 2.7 vCPU-hours."]}}